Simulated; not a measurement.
{"formula": "CuMg2IrO6", "space_group": "P1", "property": "effective masses", "method": {"name": "r²SCAN without spin–orbit coupling or phonons, as the bare bands' conductivity masses, averaged over each edge's carriers at 300 K", "program": "The DFT code and BoltzTraP2 26.3.1"}, "notes": ["A carrier's mass is the harmonic mean over directions.", "The distance to the next band is the least at one k-point, among the states within 0.1 eV of the edge.", "The moments are held in their order, which a real crystal may have lost at 300 K. Another order, even of nearly the same energy, can halve or double a heavy mass.", "The remaining notes are on the crystal's structure and ground state.", "The ground state's two gaps alone don't show whether spin–orbit coupling has inverted the bands.", "With spin–orbit coupling a gap in r²SCAN is usually too narrow, unless the bands are inverted, so it needn't be nearer the real one than the gap without.", "The magnetic orders were compared without spin–orbit coupling, which is strong on Ir, and can change which is lowest.", "r²SCAN can choose the wrong magnetic order, or give one to a crystal that really has none."], "caution": "Some of these results are doubtful; see the notes after them.", "structure": {"cell": {"a": 5.017, "b": 5.126, "c": 5.34, "alpha": 62.77, "beta": 89.77, "gamma": 61.2}, "sites": [["Cu", "1a", 0, 0, 0], ["Mg", "1a", 0.2105, 0.5738, 0.6245], ["Mg", "1a", 0.7255, 0.5607, 0.1397], ["Ir", "1a", 0.5142, 0.9728, 0.5299], ["O", "1a", 0.1367, 0.0785, 0.3122], ["O", "1a", 0.3001, 0.0855, 0.8087], ["O", "1a", 0.4283, 0.4325, 0.3337], ["O", "1a", 0.6041, 0.507, 0.7991], ["O", "1a", 0.7914, 0.8103, 0.312], ["O", "1a", 0.9023, 0.7992, 0.8108]], "relaxed_in": "r²SCAN", "starting_structure": "a calculated one from the Alexandria database"}, "values": {"electron_mass_mₑ": 3.5, "electron_masses_by_direction_mₑ": {"at 8° from [101]": 2.7, "at 21° from [01−1]": 3.4, "at 20° from [1−10]": 5.5}, "electron_density_of_states_mass_mₑ": 6.2, "effective_density_of_conduction_states_at_300_K_per_cm3": 3.9e+20, "distance_to_the_next_conduction_band_of_its_spin_eV": 0.1, "hole_mass_mₑ": 3.9, "hole_masses_by_direction_mₑ": {"at 20° from the normal to the ac plane": 1.9, "at 20° from [1−1−1]": 5.5, "at 7° from [101]": 15}, "hole_density_of_states_mass_mₑ": 5.1, "effective_density_of_valence_states_at_300_K_per_cm3": 2.9e+20, "distance_to_the_next_valence_band_of_its_spin_eV": 0.16}, "ground_state": {"method": "r²SCAN", "program": "dft", "energy_above_hull_meV_per_atom": 46, "magnetic_order": "antiferromagnetic", "kind_of_order_is_decided_in_this_method": false}, "notes_on_the_results": {"notes": ["Spin–orbit coupling, which is left out, takes much of r²SCAN's gap, so the real masses may be far from these, and even several times lighter.", "The gap of these bands, 0.40 eV, is well under HSE06's, 1.54, but HSE06 can overstate the gaps of such compounds, so either may be the nearer.", "The real crystal may be a metal, without these band edges.", "The magnetic cell is twice as large as the crystal's primitive cell. That folds the bands, so the next band can be the same one, brought from another wavevector.", "The remaining notes are on the crystal's structure and ground state.", "The crystal's relaxation began in space group R3 with 10 atoms in the primitive cell, and didn't keep that symmetry.", "The magnetic order is undecided, since the states that were compared may fill their orbitals differently.", "Against the structure on which the magnetic orders were first compared, the lowest one's relaxation strains the crystal by up to 3.5% and shifts atoms by up to 0.11 Å.", "Without a U, the gap in r²SCAN of a compound with moments on an open d shell can be several times too narrow."], "on_the_method": {"known_error": "We have no test on magnets or on bands as narrow as its electrons' and holes', whose masses depend strongly on the functional, and whose real carriers often hop as small polarons."}}, "run_times": {"this_property": ["r²SCAN single point with band energies, 5 runs (20 atoms, 192 k-points, spin-polarised): from 53 s (bands at 132 k-points) to 92 s (bands at 320 k-points) on 16 vCPUs (AMD EPYC), summing to 6.2 min.", "BoltzTraP2, band interpolation and Boltzmann transport (20 atoms, 12 bands, 666 irreducible k-points): 17 s on 4 vCPUs (AMD EPYC).", "Together these used 1.7 vCPU-hours."]}}